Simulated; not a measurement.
{"formula": "CsK2Sn2Br7", "space_group": "Imm2", "property": "electric field gradients and quadrupole couplings", "method": {"name": "r²SCAN+rVV10", "program": "dft", "known_error": "In our tests on 74 crystals, 83 quadrupole couplings of various elements lay typically 10% from the measured ones, and within 25% four times in five, though small ones can be far off."}, "notes": ["The gradients are for atoms at rest. Vzz is the tensor's principal value of largest size. A coupling is the size of eQVzz/h, for the isotope's tabulated quadrupole moment Q (Stone, IAEA, INDC(NDS)-0833, 2021). A site's number counts its element's sites in the structure's order.", "Spin–orbit coupling is left out, which can move the gradients at and beside Sn. In our tests it moved some heavy elements' by next to nothing, and Bi's in Bi₂Se₃ by over half.", "The remaining notes are on the crystal's structure and ground state.", "The gap of a halide in r²SCAN+rVV10 is typically 25 to 35% too narrow, by our tests.", "With spin–orbit coupling a gap in r²SCAN+rVV10 is usually too narrow, so it needn't be nearer the real one than the gap without."], "caution": "Some of these results are doubtful; see the notes after them.", "structure": {"cell": {"a": 6.079, "b": 23.143, "c": 6.325}, "sites": [["Cs", "2a", 0, 0, 0], ["K", "4d", 0, 0.2593, 0.5526], ["Sn", "4d", 0, 0.3805, 1.0008], ["Br", "2b", 0, 0.5, 0.9056], ["Br", "4d", 0, 0.1147, 0.5027], ["Br", "4d", 0, 0.2503, 1.0558], ["Br", "4d", 0, 0.3982, 0.418]], "relaxed_in": "r²SCAN+rVV10", "starting_structure": "a calculated one from the Alexandria database"}, "values": {"sites": {"Cs": {"Vzz_1e21_V_per_m2": -1.53, "asymmetry": 0.77, "isotope": "133Cs", "quadrupole_coupling_size_MHz": 0.127, "highest_NQR_line_MHz": 0.025}, "K": {"Vzz_1e21_V_per_m2": 1.61, "asymmetry": 0.82, "isotope": "39K", "quadrupole_coupling_size_MHz": 2.35, "highest_NQR_line_MHz": 1.3}, "Sn": {"Vzz_1e21_V_per_m2": -9.74, "asymmetry": 0.67}, "Br1": {"Vzz_1e21_V_per_m2": 24.8, "asymmetry": 0.09, "Vzz_axis": "along b", "isotope": "79Br", "quadrupole_coupling_size_MHz": 185, "highest_NQR_line_MHz": 92.9}, "Br2": {"Vzz_1e21_V_per_m2": 24.6, "asymmetry": 0.11, "Vzz_axis": "along a (towards a neighbouring Sn)", "isotope": "79Br", "quadrupole_coupling_size_MHz": 184, "highest_NQR_line_MHz": 92.1}, "Br3": {"Vzz_1e21_V_per_m2": 9.33, "asymmetry": 0.15, "Vzz_axis": "towards a neighbouring Sn", "isotope": "79Br", "quadrupole_coupling_size_MHz": 69.7, "highest_NQR_line_MHz": 35.0}, "Br4": {"Vzz_1e21_V_per_m2": 27.2, "asymmetry": 0.06, "Vzz_axis": "towards a neighbouring Sn", "isotope": "79Br", "quadrupole_coupling_size_MHz": 203, "highest_NQR_line_MHz": 102}}}, "ground_state": {"method": "r²SCAN+rVV10", "program": "dft", "energy_above_hull_meV_per_atom": 49, "magnetic_order": "none"}, "notes_on_the_results": {"notes": ["By Löwdin's projections, Br1's p orbital along the axis of Vzz holds 1.61 electrons, and the two across it 1.89 each on average; Br2's p orbital along the axis of Vzz holds 1.65 electrons, and the two across it 1.92 each on average; Br4's p orbital along the axis of Vzz holds 1.61 electrons, and the two across it 1.90 each on average. These counts move charge from anions to cations, so they compare only between sites with like neighbours, and to about 0.03 electron. In our tests such counts followed large changes of a gradient, but not always those of about 10%.", "Where the asymmetry is near 1, Vzz's sign and axis say little.", "The remaining notes are on the crystal's structure and ground state.", "The crystal's relaxation moved far from the starting structure."]}, "run_times": {"this_property": ["r²SCAN+rVV10 single point with electric field gradients (12 atoms, 120 k-points): 19 s on 16 vCPUs (Intel Xeon).", "r²SCAN+rVV10 single point (12 atoms, 120 k-points): 12 s on 16 vCPUs (AMD EPYC).", "Together these used 8.3 vCPU-minutes."]}}